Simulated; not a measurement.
{"formula": "MgCdS2", "space_group": "C2/m", "property": "spin–orbit splittings at the band edges", "method": {"name": "r²SCAN with spin–orbit coupling", "program": "dft", "known_error": "In our tests on 11 semiconductors with no atom heavier than tellurium, r²SCAN's split-off energies were typically 5% under the measured ones (in Carrier and Wei, arXiv:cond-mat/0403409), while its gaps are usually too narrow, and its spin splittings have had only one test against measurement (Sakano et al., arXiv:1205.3005)."}, "notes": ["The bands, and so the gap, were made self-consistent with spin–orbit coupling, with no atom moved.", "The crystal has an inversion, which with time reversal keeps every level twofold, so no band's spins are split.", "Coordinates of k are in the reciprocal axes of the conventional cell.", "The remaining notes are on the crystal's structure and ground state.", "The gap in r²SCAN is typically 20 to 30% too narrow, by our tests."], "caution": "The crystal's structure or ground state is in some doubt; see the notes after the results.", "values": {"r²SCAN_gap_without_the_coupling_eV": 1.51, "r²SCAN_gap_with_the_coupling_eV": 1.51, "valence_top_at": "zone-boundary point k = (1, 0, −0.5)", "conduction_bottom_at": "zone-boundary point k = (0.5, 0.5, −0.5)", "valence_spin_splitting_meV": 0, "valence_spin_splitting_coefficient_α_eV_Å": 0, "conduction_spin_splitting_meV": 0, "conduction_spin_splitting_coefficient_α_eV_Å": 0}, "structure": {"cell": {"a": 12.523, "b": 3.773, "c": 6.55, "beta": 100.03}, "sites": [["Mg", "4i", 0.1222, 0, 0.3748], ["Cd", "4i", 0.3718, 0, 0.1247], ["S", "2a", 0, 0, 0], ["S", "2d", 0, 0.5, 0.5], ["S", "4i", 0.254, 0, 0.7371]], "relaxed_in": "r²SCAN", "starting_structure": "a calculated one from the Alexandria database"}, "ground_state": {"method": "r²SCAN", "program": "dft", "energy_above_hull_meV_per_atom": 61, "magnetic_order": "none"}, "notes_on_the_results": {"notes": ["Without the coupling, neither edge is a threefold level that lies clear of the other bands, so no split-off energy is given.", "The remaining notes are on the crystal's structure and ground state.", "Another structure of this formula, one built by analogy in space group P-4m2, lies 43 meV per atom below the crystal."]}, "run_times": {"this_property": ["r²SCAN+SOC single point with band energies (8 atoms, 72 k-points, with a search for the band edges over many further k-points): 10 s on 16 vCPUs (Intel Xeon)."]}}